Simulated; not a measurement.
{"title": "Ligand's removal by a reducing agent's fragment, on bare Cu(111): first BF₃ dissociates at its bond to F; and in this step the two parts join again and leave", "sort": "ligand's removal by a reducing agent's fragment", "process": "Steps of this sort occur in the reducing step of a metal's deposition. These molecules and this surface are one of many combinations that were calculated for comparison, and need not be a working process.", "equation": "F* + BF₂* → BF₃", "notation": "A star marks what is bound to the surface.", "surface": "bare Cu(111), carrying the product of BF₃ → BF₂* + F*. Its B atom is bonded to two Cu of the face's own", "molecules": ["BF₃, boron trifluoride"], "series": [{"series": "on several surfaces: first BF₃ dissociates at its bond to F; and in this step the two parts join again and leave", "what_changes": "the surface", "here": "bare Cu(111)"}], "method": {"slab": "The slab was cut from the bulk crystal, with 4 atomic layers. The lowest 2 are held at the bulk's places. The cell has r²SCAN+rVV10's own lattice constants. For this record DFT relaxed all but the 32 held atoms of the slab's 68 (Cu₆₄BF₃), in a periodic cell of 10.07 by 10.07 Å at 120° (0.88 nm²) that is 22.5 Å high.", "dft": "Plane-wave PAW DFT in our DFT code, with a cutoff of 570 eV (around which the plane waves fade out), a 4×4 mesh of k-points shifted from Γ by 0.5 and 0.5 of a step, Gaussian smearing of 0.2 eV and a dipole correction. Each gas is one molecule in a box, at the same cutoff. Structures were converged on r²SCAN+rVV10's own forces, to 0.03 eV/Å unless a doubt says otherwise, by our optimiser, in which a learned potential only chooses the next point. Each energy is then a single point with a search for lower electronic states, magnetic ones included. The values in rev-vdW-DF2 and RPBE are such single points on r²SCAN+rVV10's structures, and not those methods' own minima or saddles. RPBE has no dispersion term, so can put a state that dispersion binds, as it does a large adsorbed molecule, far too high.", "search": "Paths were searched with the potential PET-MAD (PET-MAD-S 1.6, learned from r²SCAN without spin), with D3(BJ) added. From 1 choice of reacting atoms it relaxed 189 poses with the bonds half made, tried to climb from 1 of them to saddles, and drove the bonds from 20 other starts, and found 21 paths, repeats included. A second learned potential made 116 further searches for saddles. The path that is given began as the second potential's proposal. 4 of the lowest paths were then tried in DFT. The record gives one that runs downhill from the gas if there is one, and otherwise the lowest, preferring those without side reactions. Each saddle has a negative curvature in DFT, and was followed down on both sides. A lower path, or another reaction altogether, may exist.", "zero_point_terms": "They are harmonic, from the vibrations of 9 atoms at and around the reacting bonds, with all the others held. Each is for r²SCAN+rVV10's own states, and needn't suit a method whose value is between others.", "warnings": "The optimiser's points go through the program's interface for dynamics, which can warn of a trajectory's energy whenever the search jumps to an unrelated structure. A real change of electronic state at a given structure shows against its single point, and is then listed as a doubt."}, "known_errors": ["This sort of step hasn't been checked against measurements. Where 17 of our saddles' energies from the gas were set against experiments, mostly for small molecules on silicon and metals, r²SCAN+rVV10 was off by 0.38 eV on average (70% of their mean size), and too low in 16. On the same structures the error was 0.30 eV (55%) in rev-vdW-DF2, 0.28 eV (51%) in RPBE.", "In 97 random steps of this kind, searched with one potential, a second search with twice the tries found a path more than 0.1 eV lower, or one with no barrier, in 16, where barriers averaged 0.9 eV. Three slower ones hadn't ended, and neither search can find a mechanism that wasn't among its routes.", "On our structures, mostly of non-metals, VASP's single points repeated 133 of r²SCAN+rVV10's barriers to 0.008 eV on average (1% of their mean size), and 159 reaction energies to 0.012 eV (1%). A finer k-mesh moved such values by under 0.01 eV on average (under 1%), and by 0.17 eV at most.", "Energies are electronic ones, extrapolated to no smearing, with no zero-point, thermal or entropy terms and no spin–orbit coupling. They hold for this slab and coverage, and the slab's size wasn't varied for this case."], "reacting_bonds": {"site_and_mechanism": "from neighbouring sites", "bonds_to_form": ["B65–F66"], "bonds_free_to_break_or_stay": ["B65–Cu60", "B65–Cu61", "F66–Cu54", "F66–Cu55", "F66–Cu59"]}, "outcome": "One saddle was found on the path.", "values": [{"quantity": "barrier", "definition": "The energy of the saddle less that of the surface before the step.", "eV": {"r²SCAN+rVV10": 0.28, "rev-vdW-DF2": 0.21, "RPBE": 0.22}, "agreement": "The slab's 2 methods with dispersion span 0.07 eV, or 25% of r²SCAN+rVV10's value.", "zero_point_term_to_add_eV": {"r²SCAN+rVV10": 0.0}}, {"quantity": "reverse barrier", "definition": "The energy of the saddle less that of the path's end.", "eV": {"r²SCAN+rVV10": 1.4, "rev-vdW-DF2": 1.57, "RPBE": 1.9}, "agreement": "The slab's 2 methods with dispersion span 0.17 eV, or 12% of r²SCAN+rVV10's value.", "zero_point_term_to_add_eV": {"r²SCAN+rVV10": -0.08}}, {"quantity": "reaction energy", "definition": "The energy of the products apart less that of the surface before the step. It's negative where the step releases energy. The surface after was relaxed from this path's end, and may not be in its lowest form.", "eV": {"r²SCAN+rVV10": -0.85, "rev-vdW-DF2": -1.2, "RPBE": -1.85}, "agreement": "The slab's 2 methods with dispersion agree on the sign, and span 0.35 eV, or 41% of r²SCAN+rVV10's value. RPBE, without dispersion, has the same sign as r²SCAN+rVV10.", "zero_point_term_to_add_eV": {"r²SCAN+rVV10": 0.07}}, {"quantity": "reaction energy before anything leaves", "definition": "The energy of the path's end less that of the surface before the step.", "eV": {"r²SCAN+rVV10": -1.13, "rev-vdW-DF2": -1.36, "RPBE": -1.68}, "agreement": "The slab's 2 methods with dispersion agree on the sign, and span 0.23 eV, or 20% of r²SCAN+rVV10's value. RPBE, without dispersion, has the same sign as r²SCAN+rVV10.", "zero_point_term_to_add_eV": {"r²SCAN+rVV10": 0.07}}, {"quantity": "desorption energy of what leaves", "definition": "The energy of the products apart less that of the path's end. It includes the surface's relaxation afterwards, and no barrier to it was searched for.", "eV": {"r²SCAN+rVV10": 0.28, "rev-vdW-DF2": 0.16, "RPBE": -0.17}, "agreement": "The slab's 2 methods with dispersion agree on the sign, and span 0.12 eV, or 43% of r²SCAN+rVV10's value. RPBE, without dispersion, has the opposite sign to r²SCAN+rVV10.", "zero_point_term_to_add_eV": {"r²SCAN+rVV10": 0.0}}], "rate_constants": {"about": "log₁₀ of rates in s⁻¹ over one saddle at one site, by harmonic transition-state theory. Each takes its method's energies, and r²SCAN+rVV10's quantum vibrations of the atoms that the zero-point terms cover, with those under 50 cm⁻¹ raised to that. The spread is that of the methods with dispersion. It isn't the whole error, since tunnelling, other paths, anharmonic motion and the other atoms' entropy are left out. None is given where a barrier is too low for the theory, or from a molecule that the method binds by under 3kT. They haven't been checked against measurements, and aren't rates of growth or etching.", "tables": [{"of": "From the surface before the step over the saddle.", "rates": [{"celsius": 100, "log10_per_second": {"r²SCAN+rVV10": 8.7, "rev-vdW-DF2": 9.6, "RPBE": 9.4}, "spread_in_decades": 0.9}, {"celsius": 200, "log10_per_second": {"r²SCAN+rVV10": 9.5, "rev-vdW-DF2": 10.2, "RPBE": 10.1}, "spread_in_decades": 0.7}, {"celsius": 300, "log10_per_second": {"r²SCAN+rVV10": 10.1, "rev-vdW-DF2": 10.6, "RPBE": 10.5}, "spread_in_decades": 0.5}, {"celsius": 400, "log10_per_second": {"r²SCAN+rVV10": 10.4, "rev-vdW-DF2": 10.9, "RPBE": 10.8}, "spread_in_decades": 0.5}]}, {"of": "Backwards from the path's end over the saddle. The molecule can desorb instead, so this doesn't rank gases by how readily they react.", "rates": [{"celsius": 100, "log10_per_second": {"r²SCAN+rVV10": -6.1, "rev-vdW-DF2": -8.4, "RPBE": null}, "spread_in_decades": 2.3}, {"celsius": 200, "log10_per_second": {"r²SCAN+rVV10": -2.2, "rev-vdW-DF2": -4.1, "RPBE": null}, "spread_in_decades": 1.9}, {"celsius": 300, "log10_per_second": {"r²SCAN+rVV10": 0.3, "rev-vdW-DF2": -1.2, "RPBE": null}, "spread_in_decades": 1.5}, {"celsius": 400, "log10_per_second": {"r²SCAN+rVV10": 2.0, "rev-vdW-DF2": null, "RPBE": null}}]}]}, "notes": ["A separate search over sites and conformers found no product of this equation alone that lies more than 0.05 eV below this path's."], "states": {"about": "All of these are r²SCAN+rVV10's, unless a key names another method. An atom's number is its place in the cell, and a bonded neighbour is any atom within about 1.3 times the sum of the covalent radii, which at a saddle can be a mere contact. Energies count from the surface before the step, with any arriving gas far away. An imaginary wavenumber is from DFT's curvature along a direction that the optimiser's model gave, so its size is a lower limit. Stiff vibrations are the harmonic ones above 1300 cm⁻¹, of the atoms around the reacting bonds alone. Where a molecule has no bound empty level, its LUMO is a state of its box. A d band's centre is taken from 10 eV below the Fermi level to 5 eV above. The dipole is the whole cell's, and is positive where its positive end is on top.", "in_order": [{"state": "the surface before the step", "is": "a minimum", "energy_eV": 0.0, "lengths_Å": {"B65–F66": 4.12, "B65–Cu60": 2.19, "B65–Cu61": 2.16, "F66–Cu54": 2.05, "F66–Cu55": 2.04, "F66–Cu59": 2.05}, "bonded_neighbours_Å": {"Cu54": "F66 2.05, 9 Cu at 2.47 to 2.64", "Cu55": "F66 2.04, 9 Cu at 2.47 to 2.64", "Cu59": "F66 2.05, 9 Cu at 2.47 to 2.64", "Cu60": "B65 2.19, 9 Cu at 2.42 to 2.58", "Cu61": "B65 2.16, 9 Cu at 2.42 to 2.56", "B65": "F68 1.33, F67 1.34, Cu61 2.16, Cu60 2.19", "F66": "Cu55 2.04, Cu59 2.05, Cu54 2.05"}, "bader_charges_e": {"Cu54": 0.19, "Cu55": 0.19, "Cu59": 0.19, "Cu60": -0.02, "Cu61": -0.03, "B65": 1.54, "F66": -0.72}, "work_function_eV": 5.4, "d_band_centres_from_the_fermi_level_eV": {"Cu54": -2.6, "Cu55": -2.6, "Cu59": -2.59, "Cu60": -3.0, "Cu61": -3.02}, "dipole_e_Å": -0.22}, {"state": "the path's start", "is": "a minimum", "energy_eV": -0.01, "lengths_Å": {"B65–F66": 4.09, "B65–Cu60": 2.18, "B65–Cu61": 2.84, "F66–Cu54": 2.05, "F66–Cu55": 2.04, "F66–Cu59": 2.05}, "other_bonds_since_the_reactants": "Cu57–B65 formed"}, {"state": "the saddle", "is": "a saddle", "energy_eV": 0.28, "lengths_Å": {"B65–F66": 2.02, "B65–Cu60": 2.08, "B65–Cu61": 3.81, "F66–Cu54": 2.18, "F66–Cu55": 2.16, "F66–Cu59": 2.16}, "angles_deg": {"Cu60–B65–F66": 104, "Cu61–B65–F66": 134, "Cu54–F66–B65": 146, "Cu55–F66–B65": 80, "Cu59–F66–B65": 80}, "imaginary_wavenumber_per_cm": 287, "bonded_neighbours_Å": {"Cu54": "F66 2.18, 9 Cu at 2.49 to 2.60", "Cu55": "F66 2.16, 9 Cu at 2.46 to 2.63", "Cu59": "F66 2.16, 9 Cu at 2.46 to 2.63", "Cu60": "B65 2.08, 9 Cu at 2.52 to 2.54", "Cu61": "9 Cu at 2.50 to 2.52", "B65": "F67 1.33, F68 1.33, Cu60 2.08", "F66": "Cu55 2.16, Cu59 2.16, Cu54 2.18"}, "bader_charges_e": {"Cu54": 0.16, "Cu55": 0.18, "Cu59": 0.18, "Cu60": -0.11, "Cu61": -0.01, "B65": 1.75, "F66": -0.74}, "work_function_eV": 5.49, "dipole_e_Å": -0.26}, {"state": "the path's end", "is": "a minimum", "energy_eV": -1.13, "lengths_Å": {"B65–F66": 1.31, "B65–Cu60": 3.43, "B65–Cu61": 4.97, "F66–Cu54": 4.07, "F66–Cu55": 3.11, "F66–Cu59": 4.03}, "stiff_vibrations_per_cm": [1431, 1431], "bonded_neighbours_Å": {"Cu54": "9 Cu at 2.50 to 2.52", "Cu55": "9 Cu at 2.50 to 2.52", "Cu59": "9 Cu at 2.50 to 2.52", "Cu60": "9 Cu at 2.50 to 2.52", "Cu61": "9 Cu at 2.50 to 2.52", "B65": "F68 1.31, F66 1.31, F67 1.31", "F66": "B65 1.31"}, "bader_charges_e": {"Cu54": -0.02, "Cu55": -0.02, "Cu59": -0.02, "Cu60": -0.01, "Cu61": -0.02, "B65": 2.5, "F66": -0.86}, "work_function_eV": 4.85, "dipole_e_Å": 0.04}, {"state": "the surface after the step", "is": "a minimum", "bonded_neighbours_Å": {"Cu54": "9 Cu at 2.50 to 2.52", "Cu55": "9 Cu at 2.50 to 2.52", "Cu59": "9 Cu at 2.50 to 2.52", "Cu60": "9 Cu at 2.50 to 2.52", "Cu61": "9 Cu at 2.50 to 2.52"}, "bader_charges_e": {"Cu54": -0.03, "Cu55": -0.03, "Cu59": -0.03, "Cu60": -0.03, "Cu61": -0.03}, "work_function_eV": 4.93, "dipole_e_Å": 0.0}, {"state": "the leaving gas", "is": "a molecule of BF₃", "lengths_Å": {"B65–F66": 1.31}, "stiff_vibrations_per_cm": [1461, 1462], "bonded_neighbours_Å": {"B65": "F68 1.31, F66 1.31, F67 1.31", "F66": "B65 1.31"}, "bader_charges_e": {"B65": 2.51, "F66": -0.84}, "homo_lumo_gap_eV": {"r²SCAN+rVV10": 10.2}}]}, "structures": {"about": "Positions in Å of the reacting groups and the atoms that hold them, with the vacuum along +z. The slab is periodic in its plane, so two bonded atoms may be printed a cell apart. The minima and saddles are r²SCAN+rVV10's.", "the path's start": "Cu54 6.29 -0.79 12.18; Cu55 4.96 1.49 12.18; Cu57 5.04 5.79 12.19; Cu59 7.60 1.50 12.18; Cu60 6.27 3.71 12.16; Cu61 7.56 5.83 12.15; B65 5.68 4.75 13.98; F66 6.28 0.73 13.55; F67 6.63 5.35 14.71; F68 4.75 4.12 14.70", "the saddle": "Cu54 6.29 -0.76 12.19; Cu55 4.97 1.48 12.15; Cu57 5.03 5.81 12.14; Cu59 7.60 1.48 12.14; Cu60 6.29 3.63 12.18; Cu61 7.54 5.81 12.14; B65 6.29 2.78 14.08; F66 6.29 0.80 13.71; F67 7.42 2.82 14.78; F68 5.16 2.82 14.78", "the path's end": "Cu54 6.28 -0.72 12.14; Cu55 5.02 1.46 12.14; Cu57 5.03 5.82 12.14; Cu59 7.54 1.46 12.14; Cu60 6.28 3.64 12.14; Cu61 7.54 5.82 12.14; B65 4.97 2.88 15.21; F66 4.97 1.57 15.24; F67 6.11 3.54 15.23; F68 3.83 3.54 15.25"}, "run_times": ["search for the lowest product with the learned potential PET-MAD and D3(BJ), 2 runs (68 atoms): 86 to 202 s each on 16 vCPUs (Intel Xeon).", "first guesses at the step's saddles with the learned potential PET-MAD and D3(BJ), 2 runs (68 atoms): 177 to 300 s each on 16 vCPUs (AMD EPYC, Intel Xeon).", "relaxations with a learned potential, and not DFT, 2 runs (64 to 68 atoms): 9 to 28 s each on one shared H100.", "checks of the proposed structures with the learned potential PET-MAD and D3(BJ), 3 runs (68 atoms): 16 to 94 s each on 8 vCPUs (AMD EPYC, Intel Xeon).", "r²SCAN+rVV10 relaxation in our DFT code, with the learned potential PET-MAD choosing the steps, 9 runs (64 to 68 atoms): 98 to 480 s each on 16 vCPUs (AMD EPYC, Intel Xeon).", "r²SCAN+rVV10 single point in our DFT code, with a search for lower electronic states, 12 runs (64 to 68 atoms): 668 to 2,448 s each on 16 vCPUs (AMD EPYC 9755, Intel Xeon).", "r²SCAN+rVV10 relaxation of a molecule in our DFT code, with the learned potential PET-MAD choosing the steps, 2 runs (4 atoms): 33 to 49 s each on 8 vCPUs (Intel Xeon).", "r²SCAN+rVV10 single point of a molecule in our DFT code, with a search for lower electronic states, 2 runs (4 atoms): 36 to 37 s each on 8 vCPUs (Intel Xeon).", "search for the step's paths with the learned potential PET-MAD and D3(BJ) (68 atoms): 820 s on 16 vCPUs (AMD EPYC).", "searches for saddles and their ends with a learned potential, and not DFT, 3 runs (68 atoms): 5 to 67 s each on one shared H100.", "turning groups about their bonds, with no energies: 1 s on 4 vCPUs (AMD EPYC).", "r²SCAN+rVV10 search for saddles and their ends in our DFT code, with the learned potential PET-MAD choosing the steps (68 atoms): 3,812 s on 16 vCPUs (AMD EPYC).", "rev-vdW-DF2 single point of a molecule in our DFT code, with a search for lower electronic states (4 atoms): 21 s on 8 vCPUs (Intel Xeon).", "RPBE single point of a molecule in our DFT code, with a search for lower electronic states (4 atoms): 11 s on 8 vCPUs (Intel Xeon).", "rev-vdW-DF2 single point in our DFT code, with a search for lower electronic states (68 atoms): 683 s on 16 vCPUs (Intel Xeon).", "RPBE single point in our DFT code, with a search for lower electronic states (68 atoms): 762 s on 16 vCPUs (Intel Xeon).", "rev-vdW-DF2 single points on 3 structures in our DFT code, with a search for lower electronic states (68 atoms): 1,547 s on 16 vCPUs (AMD EPYC).", "RPBE single points on 3 structures in our DFT code, with a search for lower electronic states (68 atoms): 1,225 s on 16 vCPUs (AMD EPYC).", "r²SCAN+rVV10 force constants by finite differences in our DFT code, 4 runs (64 to 68 atoms): 1,077 to 4,637 s each on 16 vCPUs (AMD EPYC, Intel Xeon).", "r²SCAN+rVV10 force constants by finite differences in our DFT code (4 atoms): 112 s on 8 vCPUs (Intel Xeon)."]}